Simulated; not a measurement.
{"formula": "TiMn2C", "space_group": "P4/nmm", "property": "magnetic moments under pressure", "method": {"name": "r²SCAN, from cells of slightly less and more volume with the shape and atoms relaxed, at 0 K", "program": "dft", "known_error": "In our tests of r²SCAN on three strongly magnetic metals, the net moment's fall with pressure was within 12% of the measured one in two of them, but three times too small in YFe₂, and in 29 crystals whose d ln m/d ln V was 1 or more, another meta-GGA found no magnetic order in half, and typically differed by a factor of two in the rest."}, "notes": ["r²SCAN can give V, Cr or Mn moments that are too large, or that the real metal lacks, and may then make it far too soft. In one test, on ten metals in which a third or more of the atoms were of those elements and had at least 1 μB, three bulk moduli were 24 to 43% below the measured ones, and the rest within 18%.", "The remaining notes are on the crystal's structure and ground state.", "r²SCAN can give a metal moments that are too large, or that the real one lacks, and can choose the wrong order.", "r²SCAN's large moments on Mn made several metals' volumes over 5% too large in our tests."], "structure": {"origin_choice": 2, "cell": {"a": 3.069, "c": 10.261}, "sites": [["Ti", "2c", 0.25, 0.25, 0.099], ["Mn", "2c", 0.25, 0.25, 0.4226], ["Mn", "2c", 0.25, 0.25, 0.7021], ["C", "2c", 0.25, 0.25, 0.8942]], "relaxed_in": "r²SCAN", "starting_structure": "a calculated one from the Alexandria database"}, "values": {"log_moment_slope_with_log_volume": 1.07, "hydrostatic_bulk_modulus_GPa": 128}, "ground_state": {"method": "r²SCAN", "program": "dft", "energy_above_hull_meV_per_atom": 16, "magnetic_order": "ferrimagnetic", "kind_of_order_is_decided_in_this_method": false}, "notes_on_the_results": {"notes": ["With 2% less and more volume (steps of 0.02 in ln V), and the shape and atoms relaxed, in the same magnetic order, the pressure changes by +2.66 and −2.45 GPa, which is a bulk modulus of 128 GPa. Each 1% of volume changes a by 0.28% and c by 0.43%.", "The integral of the spin density's size, which is 1.81 μB per atom, changes by −2.19% when squeezed and by +2.08% when stretched, so d ln m/d ln V is 1.07. The net moment changes by +0.007 and −0.003 μB per formula unit."]}, "run_times": {"this_property": ["r²SCAN relaxation in a fixed cell, 5 runs (8 atoms, 864 k-points, spin-polarised): from 6 s (1 step) to 27 s (5 steps) on 16 vCPUs, summing to 96 s."]}}